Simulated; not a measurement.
{"material": "amorphous Hf₃₄Al₃₃Zr₃₃ oxide", "family": "amorphous high-κ oxides", "design": {"base": "Al", "second": "Zr", "second_percent": 33, "third": "Hf", "third_percent": 34, "fourth": null, "fourth_percent": 0, "nitrogen": 0}, "nominal_atomic_percent": {"Al": 11.64, "Hf": 11.99, "O": 64.73, "Zr": 11.64}, "method": "One cell of this glass, which learned potentials quenched from the melt and DFT then relaxed. One cell's values scatter about the glass's. Springs kept the hot anions from pairing. So fast a quench leaves more disorder than a real glass has, and the composition may really crystallise or unmix. VASP then calculated the cells in r²SCAN+rVV10 at one k-point, without spin. A cell counts as relaxed if no force is over 0.15 eV/Å. A learned potential proposes how the ions follow a strain or a field, and directions in which it slides are pinned. That can leave one cell's modulus a fifth too high. The moduli are Voigt's averages, an upper bound. Neighbours are counted within 1.32 times the cation's usual distance to its three nearest anions, and their means are over the cations. The mean bond length averages each kind of bond's median. The formation energy is from the elements' crystals and molecules, whose runs had their own cutoff and k-meshes, with no correction. The electrons' responses are plain r²SCAN's. The spectrum is of independent electrons on a finer mesh, with the empty bands raised by HSE06's shift. Tauc's line is fitted where α is 30,000 to 200,000 per cm, and no gap is given where it ends well below the cells' lowest transitions. The index is at 633 nm, from ε∞ in a finite field, with that spectrum's dispersion.", "check_against_measurements": {"summary": "Against measurements on dense films and bulk glasses of oxides and oxynitrides, this method's mean error, and its root-mean-square error in a change, were: density 1% low and 5% (45 cases); Young's modulus 18% low and 21% (29 cases); index 1% high and 3% (34 cases); dielectric constant κ 3% low and 37% (76 cases); Tauc gap 13% low and 23% (31 cases, and 1 with no value). Over amorphous materials of all sorts, they were 1% high and 2% for 50 bond lengths, and 1% high and 13% for 53 coordination numbers. No formation energy or thermal conductivity was compared.", "properties": {"density": {"bar": "met", "least_change_taken_as_resolved": "12%"}, "Young's modulus": {"bar": "missed, with an error in a change of 21% (23% among films), against a bar of 11% and 64% for predicting no change", "least_change_taken_as_resolved": "26%"}, "refractive index": {"bar": "missed, with an error in a change of 4.1% among films, against a bar of 3.5% and 19% for predicting no change", "least_change_taken_as_resolved": "7%"}, "dielectric constant κ": {"bar": "missed, with an error in a change of 37% (45% among films), against a bar of 15% and 90% for predicting no change", "least_change_taken_as_resolved": "57%"}, "Tauc gap": {"bar": "missed, with an error in a change of 23%, against a bar of 9% and 39% for predicting no change", "least_change_taken_as_resolved": "26%"}, "mean bond length": {"bar": "missed, with an error in a change of 2.7% among films, against a bar of 2% and 22% for predicting no change", "least_change_taken_as_resolved": "4%"}, "mean coordination number": {"bar": "missed, with an error in a change of 13% (15% among films), against a bar of 10% and 69% for predicting no change", "least_change_taken_as_resolved": "17%"}}}, "known_limit": "In the comparison with measurements, five of nine films with much La or Zr had a calculated κ of 1.6 to 1.8 times the measured one, though two of LaLuO₃ had a third too little. So a rise in κ that comes from adding either may not be real.", "atoms_in_the_cell": {"Al": 12, "Hf": 12, "O": 66, "Zr": 12}, "density_g_per_cm3": 6.328, "youngs_modulus_gpa": 146.492, "mean_coordination": 5.917, "mean_bond_length_angstrom": 2.037, "formation_energy_ev_per_atom": -3.554, "static_dielectric_constant": 16.548, "refractive_index": 2.011, "tauc_gap_ev": 5.355, "bulk_modulus_gpa": 142.144, "shear_modulus_gpa": 55.145, "electronic_dielectric_constant": 3.932, "hse06_gap_between_levels_at_gamma_ev": 5.239, "failures": [], "structure_from_the_learned_potential": {"cubic_cell_side_angstrom": 10.676, "positions_angstrom": {"Al": [[1.733, 5.455, 9.737], [2.403, 1.287, 1.6], [8.601, 2.603, 0.971], [0.177, 3.729, 7.84], [6.883, 10.419, 2.817], [3.728, 7.496, 6.939], [0.08, 6.955, 3.698], [7.976, 3.825, 4.106], [0.178, 4.644, 1.659], [5.725, 7.572, 1.619], [7.185, 7.025, 4.069], [4.22, 10.084, 4.83]], "Hf": [[4.383, 1.116, 7.92], [6.406, 8.917, 6.971], [10.578, 1.792, 3.805], [5.534, 4.931, 5.651], [5.382, 2.071, 0.174], [3.541, 7.234, 3.926], [5.46, 6.577, 9.272], [3.685, 5.244, 1.303], [0.923, 8.763, 9.019], [0.82, 6.64, 6.531], [7.378, 1.247, 5.639], [1.945, 4.256, 4.717]], "O": [[3.337, 0.306, 6.05], [9.327, 1.6, 2.218], [9.553, 8.832, 9.236], [2.279, 8.444, 10.527], [5.454, 2.645, 8.826], [1.634, 7.379, 2.942], [0.295, 9.979, 7.374], [5.633, 5.797, 0.604], [5.305, 0.334, 9.707], [0.14, 1.893, 7.902], [4.635, 8.37, 8.303], [0.513, 8.128, 5.1], [6.662, 3.959, 6.899], [3.218, 9.255, 3.659], [4.603, 8.556, 5.73], [2.869, 10.605, 8.793], [0.643, 3.617, 3.07], [0.501, 0.029, 9.82], [1.189, 3.843, 9.281], [3.34, 10.45, 1.131], [0.533, 6.581, 8.966], [7.157, 3.172, 0.015], [1.669, 5.154, 0.815], [1.297, 2.393, 5.219], [7.332, 8.13, 5.457], [9.567, 4.052, 0.561], [2.107, 7.945, 7.516], [1.033, 0.169, 2.471], [9.615, 7.344, 6.887], [8.925, 1.282, 10.289], [2.844, 6.42, 5.638], [9.03, 2.6, 4.837], [8.255, 9.979, 6.984], [7.546, 5.381, 4.757], [6.153, 1.173, 1.861], [7.158, 5.364, 9.306], [9.306, 4.54, 8.121], [9.095, 7.867, 3.729], [7.117, 7.64, 8.318], [10.076, 6.138, 2.23], [4.078, 3.688, 5.02], [3.507, 5.787, 9.808], [4.919, 6.106, 7.23], [4.813, 3.537, 1.682], [10.603, 0.213, 5.087], [8.184, 1.742, 7.516], [3.987, 7.239, 1.878], [8.018, 10.605, 4.308], [5.605, 8.206, 10.641], [3.036, 5.217, 3.212], [8.313, 9.875, 1.629], [3.335, 2.125, 0.085], [0.931, 1.892, 0.764], [0.046, 8.843, 1.199], [5.893, 0.286, 6.798], [1.237, 4.62, 6.765], [2.726, 2.192, 7.703], [6.532, 2.868, 4.619], [5.404, 6.446, 4.219], [6.12, 8.825, 2.812], [7.258, 6.714, 2.233], [8.684, 6.75, 0.053], [0.401, 5.612, 4.75], [3.043, 1.881, 3.094], [7.855, 3.8, 2.371], [5.487, 0.475, 4.195]], "Zr": [[4.888, 2.365, 3.399], [8.975, 7.956, 1.629], [9.438, 9.096, 5.468], [4.061, 9.477, 10.123], [1.68, 1.837, 9.542], [9.408, 0.265, 8.467], [7.625, 5.157, 0.828], [1.998, 9.028, 1.919], [7.484, 3.407, 8.504], [1.46, 0.813, 6.477], [8.897, 6.676, 8.681], [10.141, 0.182, 0.97]]}}, "structure_relaxed_by_dft": {"cubic_cell_side_angstrom": 10.66, "positions_angstrom": {"Al": [[1.731, 5.448, 9.716], [2.398, 1.301, 1.608], [8.56, 2.592, 0.987], [0.179, 3.716, 7.819], [6.87, 10.396, 2.809], [3.727, 7.492, 6.925], [0.08, 6.94, 3.687], [7.972, 3.814, 4.113], [0.175, 4.62, 1.648], [5.713, 7.564, 1.613], [7.175, 7.011, 4.055], [4.217, 10.078, 4.82]], "Hf": [[4.375, 1.104, 7.901], [6.397, 8.899, 6.955], [10.58, 1.765, 3.792], [5.532, 4.926, 5.639], [5.37, 2.069, 0.171], [3.541, 7.233, 3.922], [5.458, 6.57, 9.252], [3.676, 5.247, 1.294], [0.923, 8.757, 8.999], [0.828, 6.621, 6.512], [7.381, 1.245, 5.625], [1.95, 4.233, 4.687]], "O": [[3.34, 0.308, 6.048], [9.301, 1.595, 2.224], [9.533, 8.816, 9.243], [2.271, 8.433, 10.508], [5.45, 2.633, 8.809], [1.633, 7.365, 2.939], [0.285, 9.954, 7.367], [5.616, 5.806, 0.609], [5.281, 0.334, 9.692], [0.134, 1.89, 7.885], [4.634, 8.372, 8.285], [0.521, 8.105, 5.089], [6.669, 3.974, 6.896], [3.202, 9.253, 3.66], [4.599, 8.545, 5.709], [2.846, 10.574, 8.779], [0.644, 3.602, 3.056], [0.487, 0.033, 9.804], [1.186, 3.836, 9.265], [3.331, 10.445, 1.14], [0.533, 6.571, 8.947], [7.135, 3.167, 0.018], [1.663, 5.145, 0.808], [1.295, 2.375, 5.216], [7.326, 8.107, 5.444], [9.542, 4.031, 0.565], [2.114, 7.93, 7.508], [1.026, 0.187, 2.481], [9.609, 7.342, 6.881], [8.89, 1.281, 10.277], [2.85, 6.413, 5.635], [9.015, 2.576, 4.828], [8.232, 9.959, 6.974], [7.546, 5.375, 4.748], [6.156, 1.169, 1.849], [7.146, 5.353, 9.299], [9.301, 4.53, 8.109], [9.09, 7.856, 3.714], [7.109, 7.633, 8.312], [10.061, 6.119, 2.22], [4.073, 3.685, 5.01], [3.5, 5.788, 9.783], [4.927, 6.117, 7.216], [4.816, 3.539, 1.672], [10.585, 0.197, 5.084], [8.173, 1.735, 7.501], [3.966, 7.253, 1.863], [7.998, 10.581, 4.293], [5.611, 8.203, 10.62], [3.04, 5.219, 3.2], [8.286, 9.855, 1.62], [3.321, 2.129, 0.098], [0.922, 1.898, 0.769], [0.049, 8.843, 1.208], [5.884, 0.283, 6.777], [1.242, 4.601, 6.747], [2.726, 2.187, 7.706], [6.516, 2.877, 4.631], [5.401, 6.426, 4.197], [6.089, 8.807, 2.82], [7.247, 6.708, 2.228], [8.69, 6.721, 0.052], [0.413, 5.597, 4.732], [3.027, 1.917, 3.1], [7.827, 3.785, 2.377], [5.478, 0.486, 4.178]], "Zr": [[4.887, 2.374, 3.392], [8.974, 7.94, 1.61], [9.424, 9.067, 5.467], [4.053, 9.454, 10.113], [1.672, 1.836, 9.537], [9.377, 0.258, 8.46], [7.615, 5.146, 0.837], [1.997, 9.009, 1.918], [7.479, 3.399, 8.496], [1.452, 0.804, 6.474], [8.882, 6.662, 8.667], [10.115, 0.187, 0.968]]}}, "run_times": ["melt and quench on the learned potential PET-MAD-S 1.6 (with VASP's single points, to correct its pressure), 6 runs (102 atoms): 4,787 to 9,029 s each on 4 vCPUs (AMD EPYC, Intel Xeon).", "r²SCAN+rVV10 relaxation in VASP, 6 runs (102 atoms): 215 to 528 s each on 16 vCPUs (AMD EPYC, Intel Xeon).", "r²SCAN response to a field in VASP, 4 runs (102 atoms): 1,371 to 1,970 s each on 16 vCPUs (AMD EPYC, Intel Xeon).", "r²SCAN+rVV10 force constants in VASP, 4 runs (102 atoms): 495 to 861 s each on 16 vCPUs (AMD EPYC, Intel Xeon).", "r²SCAN+rVV10 elastic constants in VASP, 6 runs (102 atoms): 801 to 1,817 s each on 16 vCPUs (AMD EPYC, Intel Xeon).", "HSE06 levels in VASP, 4 runs (102 atoms): 191 to 322 s each on 16 vCPUs (AMD EPYC, Intel Xeon).", "r²SCAN optical spectrum in VASP, 4 runs (102 atoms): 459 to 822 s each on 16 vCPUs (AMD EPYC, Intel Xeon)."]}